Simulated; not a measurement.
{"property": "XPS core-level shifts at a defect", "host": "SiGe, ordered as zinc blende (the real alloy is random)", "formula": "SiGe", "space_group": "F-43m", "defect": "P on a site of Ge next to an interstitial O", "symbol": "P_Ge–O_i(-1)", "charge": -1, "series": ["Core-level shifts of O in SiGe, ordered as zinc blende (the real alloy is random)", "Core-level shifts of P in SiGe, ordered as zinc blende (the real alloy is random)", "Core-level shifts of the host's atoms around a guest on a site of Ge next to an interstitial O in SiGe, ordered as zinc blende (the real alloy is random)"], "method": "Every value is calculated by DFT, and not measured, in the plane-wave PAW program VASP 6.6.1. The cell has 216 sites, on a lattice from r²SCAN in our DFT code, with one mean-value k-point, a cutoff of 410 eV, a finer grid for the density than usual and the PAW files Ge_GW, O, P_GW and Si_GW. The start is the lowest state of this charge in an earlier search of many sites, shapes and spins, in r²SCAN and HSE06. Its relaxation is in the meta-GGA r²SCAN, as a closed shell. That state's bonds, charges and core levels are used to choose at most three atoms, within 5.5 Å of the defect. On that structure, r²SCAN, the screened hybrid HSE06 and the GGA PBEsol give each one's binding energy as the difference of two total energies (ΔSCF), without and with a whole core hole. Its electron leaves the cell, the valence electrons relax, and the atoms and the other core electrons are held. The hole has no spin, and there is no spin–orbit coupling. Such an energy holds a constant of the PAW file, so only its shift is given, from a reference in the same supercell. Our own code aligns each cell with the perfect one by its far atoms' core levels, and takes out the potential of a charged defect's images, as Kumagai and Oba's point charges (Phys. Rev. B 89, 195205) in the crystal's calculated static permittivity. Bader charges are from critic2, with the smooth valence density summed in the whole density's basins, so they can differ from all-electron ones. The warm-ups start from neutral atoms' density, which in a charged cell draws a harmless warning from VASP's mixer (BRMIX).", "definitions": "A positive shift is to a higher binding energy. It's that between two peaks of one sample, with one Fermi level, in the limit of few defects. A defect that moves the Fermi level also moves all the peaks together, which isn't counted. A charged defect's own potential is counted, with no screening by free carriers or by a nearby defect of the other sign. The initial-state part is from the Kohn–Sham core level in the ground state, and the screening part is the rest, which is negative where the electrons screen the hole better than at the reference. The final state is the one that an SCF with a closed shell reached, and there are no satellites, widths or intensities. Few atoms lie beside a dilute defect, so a shift doesn't show that its peak could be seen. A small v is a vacancy.", "lab_check": "This method missed its lab check, whose mark was a mean miss of 25%. On 36 shifts of a host's atom with one or two known bonds changed, r²SCAN's mean miss was 0.63 eV, or 56% of the measured shifts' mean size (59% in HSE06 and 52% in PBEsol). Of the 34 that were measured at 0.3 eV or more, it gave 33 the right sign and 1 almost no shift, but it gave the smaller shift of Si–H in silicon the wrong sign. All are lines of O, C, Si, Ge or As, so no metal's line was checked, and none was measured at a lone defect in a bulk crystal. They are of the same bond at a surface, at an interface or in a film, where its strain, screening and charge differ. Our shift was too large in 13 of the 14 where our defect was charged (mostly O–H), and too small in 15 of the 22 where it was neutral. On 6 shifts between two forms of a guest, mostly in heavily doped or implanted samples, r²SCAN's mean miss was 2.55 eV (89%), with every sign right. Most of that miss is from two shifts in SiO₂ between forms of opposite charge, which it made about 2.5 times too large.", "known_error": "In our tests in r²SCAN, a cell about twice as large moved 35 shifts at 16 charged defects by a mean 0.02 eV (1.5% of their mean size) and at most 0.08, and 12 shifts at 6 neutral ones by a mean 0.04 eV (6%) and at most 0.15, at a deep defect in silicon. A cutoff of 600 eV with harder PAW files for the light elements moved 20 shifts by a mean 0.01 eV (0.7%). Like atoms' core levels in the perfect cells differ by up to 0.04 eV, and mostly by under 0.01, so a shift of under 0.1 eV means little. Searching 61 defects again, with three times the random moves, found a lower state at 7 of their 183 stable charges (4%).", "notes": ["With one k-point, atoms that should be alike beside a deep defect in silicon can differ in their places and shifts, and the most shifted of them is the one given. This host's narrow gap probably gives it the same error.", "In our tests on a few gas molecules, the frozen core of this PAW file for P made P 2p shifts about 8% larger than all-electron ΔSCF's in PySCF.", "In our tests on a few gas molecules, the frozen core of this PAW file for Si made Si 2p shifts about 10% larger than all-electron ΔSCF's in PySCF with bonds to F or Cl, and about 20% with bonds to O."], "lines": [{"line": "O 1s", "atom": "O1", "which": "the defect's own O", "neighbours_in_r²SCAN": "2 Si at 1.72 to 1.73 Å", "against": "the line of O_i(0) in the same crystal", "shift_eV": {"r²SCAN": -0.86, "HSE06": -0.88, "PBEsol": -0.72}, "agreement_between_methods": "The three methods agree on the sign. They span 0.16 eV, or 20% of their mean size.", "parts_in_r²SCAN_eV": {"initial_state": -0.57, "screening": -0.29}, "alignment_and_images_included_in_r²SCAN_eV": -0.18, "reference_sites_in_r²SCAN": [{"neighbours": "1 Si at 1.61 Å and 1 Ge at 1.80 Å"}]}, {"line": "P 2p", "atom": "P2", "which": "the defect's own P", "neighbours_in_r²SCAN": "4 Si at 2.28 to 2.39 Å and 1 O at 2.59 Å", "against": "the line of P_Ge(+1) in the same crystal", "shift_eV": {"r²SCAN": -1.32, "HSE06": -1.35, "PBEsol": -1.19}, "agreement_between_methods": "The three methods agree on the sign. They span 0.16 eV, or 12% of their mean size.", "parts_in_r²SCAN_eV": {"initial_state": -1.32, "screening": 0.0}, "alignment_and_images_included_in_r²SCAN_eV": -0.36, "reference_sites_in_r²SCAN": [{"neighbours": "4 Si at 2.36 Å"}]}, {"line": "Si 2p", "atom": "Si3", "which": "the Si whose bonds the defect changes most, or one of several such, which is on or near a site of its own, 1.7 Å from the nearest part of the defect", "neighbours_in_r²SCAN": "1 O at 1.72 Å, 1 P at 2.39 Å and 3 Ge at 2.41 to 2.59 Å", "against": "the line of Si in the perfect crystal", "shift_eV": {"r²SCAN": 0.4, "HSE06": 0.42, "PBEsol": 0.34}, "agreement_between_methods": "The three methods agree on the sign. They span 0.08 eV, or 21% of their mean size.", "parts_in_r²SCAN_eV": {"initial_state": 0.24, "screening": 0.16}, "alignment_and_images_included_in_r²SCAN_eV": -0.16, "reference_sites_in_r²SCAN": [{"neighbours": "4 Ge at 2.40 Å", "Bader_charge_e": 0.35}]}], "structure_in_r²SCAN": {"shape": "One O lies between the sites, with 2 Si at 1.72 to 1.73 Å. One P lies on a 4-fold site of Ge, with 4 Si at 2.28 to 2.39 Å and 1 O at 2.59 Å. Those two atoms are 2.59 Å apart.", "largest_force_eV_per_Å": 0.04, "triplet_above_the_closed_shell_at_this_structure_and_k_point_eV": 1.07, "nearest_and_most_shifted_atoms": {"columns": "atom, x, y and z (Å from the defect's middle), and initial-state shift (eV; Ge 2p, O 1s, P 2p and Si 2p) from its own site in the perfect crystal, or for one of the defect's own atoms from its reference. The initial-state shifts of Ge are rough here, with the d shell frozen, which has moved them by up to 0.6 eV, or more than their size", "rows": ["O1 -1.294 0.002 0.001 -0.57", "P2 1.294 -0.002 -0.001 -1.32", "Si3 -0.533 -1.094 1.093 +0.24", "Si4 -0.530 1.096 -1.097 +0.23", "Si5 2.481 -1.377 -1.377 +0.17", "Si6 2.480 1.374 1.374 +0.17", "Si7 -3.153 1.409 1.410 -0.40", "Si8 -3.154 -1.412 -1.411 -0.40", "Ge9 -1.784 2.827 0.017 -0.52", "Ge10 -1.784 0.015 2.829 -0.52", "Ge11 -1.783 -0.019 -2.827 -0.52", "Ge12 -1.783 -2.830 -0.017 -0.52", "Ge13 -4.515 -0.002 0.001 -0.28", "Ge14 0.891 -2.625 2.623 -0.45", "Ge15 0.893 2.623 -2.625 -0.48", "Ge16 3.804 -2.800 0.026 -0.15"]}, "references": {"O_i(0)": "One O lies between the sites, with 1 Si at 1.61 Å and 1 Ge at 1.80 Å. Of the host's other atoms, these have drawn apart: Ge–Si from 2.40 to 3.29 Å.", "P_Ge(+1)": "One P lies on a 4-fold site of Ge, with 4 Si at 2.36 Å."}, "primitive_cell_Å": ["2.7734 -2.7734 0.0000", "-2.7734 0.0000 -2.7734", "2.7734 2.7734 0.0000"], "supercell_matrix": [[3, 6, 3], [3, 0, 3], [3, 0, -3]], "nearest_image_Å": 16.6}, "run_times": ["r²SCAN relaxation in VASP, with core levels and a triplet's single point, 3 runs (216 to 217 atoms): 1,611 to 3,457 s each on 16 vCPUs (AMD EPYC).", "r²SCAN relaxation of the perfect cell in VASP, with core levels (216 atoms): 697 s on 16 vCPUs (AMD EPYC).", "r²SCAN single point in VASP, and its Bader charges in critic2, 4 runs (216 to 217 atoms): 804 to 1,579 s each on 16 vCPUs (AMD EPYC, Intel Xeon).", "r²SCAN single points without a core hole and with each, in VASP, from a semilocal warm-up, 5 runs (216 to 217 atoms): 925 to 3,348 s each on 16 vCPUs (AMD EPYC, Intel Xeon).", "HSE06 single point without a core hole, in VASP, from a semilocal warm-up, 5 runs (216 to 217 atoms): 1,631 to 2,654 s each on 16 vCPUs (AMD EPYC, Intel Xeon).", "HSE06 single point with a core hole, in VASP, from a semilocal warm-up, 7 runs (216 to 217 atoms): 1,538 to 2,814 s each on 16 vCPUs (AMD EPYC).", "PBEsol single points without a core hole and with each, in VASP, from a semilocal warm-up, 5 runs (216 to 217 atoms): 280 to 1,194 s each on 16 vCPUs (AMD EPYC, Intel Xeon).", "PBEsol single point without a core hole, in VASP, from a semilocal warm-up (216 atoms): 227 s on 16 vCPUs (Intel Xeon)."]}